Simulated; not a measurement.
{"material": "amorphous Ge₂₇Se₅₇S₁₆", "family": "infrared chalcogenide glasses", "design": {"base": "Se", "second": "S", "second_percent": 16, "third": "Ge", "third_percent": 27, "fourth": null, "fourth_percent": 0}, "nominal_atomic_percent": {"Ge": 27.0, "S": 16.0, "Se": 57.0}, "method": "One cell of this glass, which learned potentials quenched from the melt and DFT then relaxed. One cell's values scatter about the glass's. The melts were cooled under a load, which was chosen to bring six trial glasses near their measured densities. So fast a quench leaves more disorder than a real glass has, and the composition may really crystallise or unmix. VASP then calculated the cells in r²SCAN+rVV10 at one k-point, without spin. A cell counts as relaxed if no force is over 0.15 eV/Å. A learned potential proposes how the ions follow a strain or a field, and directions in which it slides are pinned. That can leave one cell's modulus a fifth too high. The moduli are Voigt's averages, an upper bound. Neighbours are counted within 0.4 Å of the sum of their covalent radii but not across four-membered rings, and their means are over the atoms. The mean bond length averages each kind of bond's median. The formation energy is from the elements' crystals and molecules, whose runs had their own cutoff and k-meshes, with no correction. The electrons' responses are plain r²SCAN's. The spectrum is of independent electrons on a finer mesh, with the empty bands raised by HSE06's shift. Tauc's line is fitted where α is 100,000 to 400,000 per cm. The index is at 1550 nm, from that spectrum alone. The index leaves out the defects' absorption, below the Tauc gap or under 0.25 eV in r²SCAN. A nearly gapless cell's index can be a fifth from the others'.", "check_against_measurements": {"summary": "Against measurements on chalcogenide films and glasses, this method's mean error, and its root-mean-square error in a change, were: density 3% low and 4% (32 cases, and 1 with no value); Young's modulus 14% low and 20% (32 cases); index 7% high and 11% (18 cases); dielectric constant κ 4% high and 24% (8 cases, and 2 with no value); Tauc gap 22% low and 29% (27 cases). Over amorphous materials of all sorts, they were 1% high and 2% for 50 bond lengths, and 1% high and 13% for 53 coordination numbers. Between like materials the Tauc gap did no better than predicting no change. There were too few cases to judge dielectric constant κ. No formation energy or thermal conductivity was compared.", "properties": {"density": {"bar": "met", "least_change_taken_as_resolved": "10%"}, "Young's modulus": {"bar": "missed, with an error in a change of 20%, against a bar of 13% and 44% for predicting no change", "least_change_taken_as_resolved": "22%"}, "refractive index": {"bar": "missed, with an error in a change of 11%, against a bar of 3.5% and 22% for predicting no change", "least_change_taken_as_resolved": "13%"}, "mean bond length": {"bar": "missed, with an error in a change of 2.7% among films, against a bar of 2% and 22% for predicting no change", "least_change_taken_as_resolved": "4%"}, "mean coordination number": {"bar": "missed, with an error in a change of 13% (15% among films), against a bar of 10% and 69% for predicting no change", "least_change_taken_as_resolved": "17%"}}, "failed": {"Tauc gap, between like materials": "an error in a change of 29%, against a bar of 9% and 24% for predicting no change"}}, "atoms_in_the_cell": {"Ge": 27, "S": 16, "Se": 57}, "density_g_per_cm3": 3.79, "youngs_modulus_gpa": 15.116, "mean_coordination": 2.54, "mean_bond_length_angstrom": 2.34, "formation_energy_ev_per_atom": -0.18, "static_dielectric_constant": 6.922, "refractive_index": 2.316, "tauc_gap_ev": 1.93, "bulk_modulus_gpa": 10.085, "shear_modulus_gpa": 6.046, "electronic_dielectric_constant": 5.341, "hse06_gap_between_levels_at_gamma_ev": 2.19, "failures": [], "structure_from_the_learned_potential": {"cubic_cell_side_angstrom": 14.482, "positions_angstrom": {"Ge": [[0.861, 9.123, 4.603], [6.609, 10.767, 8.228], [10.194, 5.826, 12.115], [5.03, 4.484, 0.343], [6.156, 5.484, 9.128], [10.257, 2.059, 5.29], [1.41, 10.637, 8.001], [12.683, 7.407, 11.67], [11.511, 0.292, 7.963], [8.651, 10.405, 5.3], [8.535, 0.349, 2.248], [6.161, 6.325, 3.106], [6.575, 11.752, 11.584], [6.822, 12.168, 0.59], [4.302, 10.213, 13.686], [4.104, 3.243, 12.153], [3.591, 0.782, 5.966], [12.839, 0.548, 11.013], [6.402, 7.784, 6.318], [9.829, 11.528, 2.141], [0.141, 9.132, 10.287], [13.828, 1.511, 14.069], [13.225, 4.434, 1.3], [4.842, 1.737, 9.098], [12.341, 10.698, 4.278], [14.423, 5.914, 3.721], [9.71, 3.321, 0.333]], "S": [[11.222, 1.456, 9.833], [11.759, 10.436, 2.133], [5.36, 8.933, 7.935], [13.167, 8.76, 5.025], [12.845, 9.63, 11.567], [0.9, 10.88, 3.198], [10.295, 13.605, 2.836], [11.375, 6.253, 10.271], [6.655, 13.603, 2.315], [13.89, 9.677, 8.251], [1.701, 7.298, 3.634], [11.467, 5.575, 5.485], [5.542, 8.146, 4.284], [6.057, 13.217, 13.207], [5.788, 3.228, 2.058], [8.283, 10.256, 3.126]], "Se": [[9.47, 0.463, 6.836], [5.223, 12.122, 9.654], [3.057, 12.244, 13.331], [8.13, 6.964, 11.887], [8.734, 8.255, 6.305], [2.877, 3.78, 14.112], [8.114, 6.724, 9.559], [0.672, 3.98, 2.591], [5.333, 10.472, 1.34], [2.275, 1.824, 4.292], [2.248, 10.154, 10.183], [8.493, 2.253, 3.69], [6.693, 3.216, 9.471], [6.904, 11.799, 6.114], [1.209, 0.693, 12.839], [9.016, 11.525, 14.422], [1.462, 13.007, 7.705], [1.537, 13.962, 1.495], [8.567, 6.088, 2.945], [5.197, 6.767, 0.992], [13.678, 5.451, 5.957], [8.668, 10.257, 9.352], [4.156, 1.014, 11.269], [13.759, 3.868, 13.555], [14.153, 12.215, 4.477], [8.437, 1.325, 0.095], [11.957, 0.368, 13.182], [3.07, 4.401, 10.317], [11.472, 2.904, 1.893], [5.012, 4.335, 3.798], [12.462, 1.383, 4.646], [13.283, 1.436, 6.835], [0.858, 11.328, 13.489], [2.5, 9.399, 6.304], [3.163, 12.916, 6.018], [5.928, 1.168, 5.845], [8.629, 5.446, 0.689], [2.807, 8.397, 13.454], [6.031, 0.021, 7.917], [10.094, 3.489, 12.467], [10.358, 4.088, 6.607], [0.386, 6.87, 10.967], [12.756, 6.593, 2.17], [11.852, 12.506, 8.596], [4.257, 6.395, 10.256], [3.173, 0.998, 2.313], [2.908, 2.167, 7.786], [8.779, 12.107, 10.794], [6.084, 5.502, 6.752], [6.226, 3.985, 12.849], [14.014, 0.64, 1.786], [11.54, 6.973, 13.684], [6.067, 9.553, 12.239], [0.328, 1.877, 10.983], [1.256, 9.477, 0.377], [10.699, 11.474, 5.794], [13.609, 12.951, 10.086]]}}, "structure_relaxed_by_dft": {"cubic_cell_side_angstrom": 14.511, "positions_angstrom": {"Ge": [[0.867, 9.15, 4.605], [6.656, 10.73, 8.285], [10.206, 5.852, 12.168], [5.016, 4.438, 0.355], [6.196, 5.425, 9.124], [10.272, 2.09, 5.287], [1.434, 10.67, 8.007], [12.695, 7.486, 11.752], [11.521, 0.326, 7.968], [8.694, 10.411, 5.332], [8.543, 0.385, 2.268], [6.184, 6.309, 3.113], [6.602, 11.69, 11.66], [6.817, 12.236, 0.614], [4.291, 10.218, 13.764], [4.088, 3.216, 12.161], [3.635, 0.735, 5.929], [12.848, 0.616, 11.026], [6.442, 7.764, 6.331], [9.85, 11.598, 2.202], [0.142, 9.214, 10.337], [13.826, 1.541, 14.081], [13.275, 4.462, 1.239], [4.836, 1.664, 9.105], [12.401, 10.759, 4.331], [14.463, 5.936, 3.674], [9.736, 3.322, 0.33]], "S": [[11.242, 1.534, 9.825], [11.81, 10.542, 2.178], [5.394, 8.892, 7.969], [13.198, 8.779, 5.022], [12.838, 9.713, 11.58], [0.904, 10.942, 3.225], [10.284, 13.668, 2.938], [11.432, 6.276, 10.343], [6.647, 13.676, 2.329], [13.929, 9.736, 8.282], [1.715, 7.318, 3.629], [11.476, 5.587, 5.357], [5.566, 8.138, 4.298], [6.068, 13.23, 13.221], [5.75, 3.197, 2.103], [8.3, 10.294, 3.155]], "Se": [[9.466, 0.499, 6.847], [5.257, 12.07, 9.709], [3.055, 12.248, 13.369], [8.14, 6.981, 11.845], [8.777, 8.252, 6.314], [2.868, 3.731, 14.14], [8.191, 6.618, 9.534], [0.682, 3.993, 2.548], [5.31, 10.563, 1.384], [2.377, 1.848, 4.253], [2.26, 10.23, 10.212], [8.514, 2.316, 3.679], [6.678, 3.155, 9.502], [6.937, 11.776, 6.161], [1.179, 0.712, 12.862], [9.038, 11.635, 14.504], [1.581, 13.044, 7.75], [1.478, 13.995, 1.476], [8.588, 6.071, 2.916], [5.196, 6.733, 1.001], [13.669, 5.5, 5.895], [8.677, 10.155, 9.441], [4.086, 0.977, 11.266], [13.768, 3.908, 13.517], [14.245, 12.242, 4.585], [8.481, 1.313, 0.098], [11.95, 0.387, 13.188], [3.087, 4.417, 10.333], [11.52, 2.933, 1.869], [4.998, 4.351, 3.828], [12.476, 1.393, 4.665], [13.281, 1.492, 6.852], [0.846, 11.348, 13.398], [2.506, 9.411, 6.309], [3.174, 12.906, 5.96], [5.984, 1.101, 5.87], [8.616, 5.432, 0.661], [2.778, 8.411, 13.556], [6.034, 14.451, 7.939], [10.119, 3.511, 12.495], [10.38, 4.145, 6.559], [0.39, 6.966, 11.097], [12.819, 6.633, 2.102], [11.896, 12.581, 8.63], [4.341, 6.373, 10.285], [3.141, 1.017, 2.221], [2.933, 2.118, 7.757], [8.817, 12.003, 10.884], [6.162, 5.46, 6.74], [6.222, 3.924, 12.884], [14.0, 0.663, 1.771], [11.501, 7.058, 13.747], [6.071, 9.498, 12.353], [0.315, 1.94, 11.015], [1.125, 9.515, 0.303], [10.736, 11.487, 5.858], [13.674, 13.082, 10.074]]}}, "run_times": ["melt and quench on a learned NEP in LAMMPS, and an anneal on PET-MAD-S 1.6, 6 runs (100 atoms): 927 to 976 s each on 4 vCPUs (AMD EPYC).", "r²SCAN+rVV10 relaxation in VASP, 6 runs (100 atoms): 501 to 2,202 s each on 16 vCPUs (AMD EPYC, Intel Xeon).", "r²SCAN response to a field in VASP, 4 runs (100 atoms): 1,347 to 2,800 s each on 16 vCPUs (AMD EPYC).", "r²SCAN+rVV10 force constants in VASP, 4 runs (100 atoms): 714 to 1,052 s each on 16 vCPUs (AMD EPYC).", "r²SCAN+rVV10 elastic constants in VASP, 6 runs (100 atoms): 889 to 2,300 s each on 16 vCPUs (AMD EPYC, Intel Xeon).", "HSE06 levels in VASP, 4 runs (100 atoms): 203 to 416 s each on 16 vCPUs (AMD EPYC).", "r²SCAN optical spectrum in VASP, 4 runs (100 atoms): 730 to 1,051 s each on 16 vCPUs (AMD EPYC)."]}